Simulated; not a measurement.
{"formula": "Y3Pt2", "space_group": "R-3", "property": "relaxed structure and formation energy", "method": {"name": "r²SCAN", "program": "our DFT code", "known_error": "On alloys and other crystals with few anions or none in our tests, it missed measured formation enthalpies by 0.05 eV per atom and volumes by 1.5% on average. Its competing phases and elements may have used any of our builds. Put on one zero, their energies agreed within 0.13 meV per atom in nine of ten, but about one magnetic run in fifty ended in another state."}, "notes": ["A learned potential took the relaxation's first steps, and DFT finished it. No distortion of lower symmetry was looked for, except any that an order of spins or orbitals brings, so the crystal may be unstable against one.", "The values with spin–orbit coupling rest on a further run, with no atom moved. All the others leave it out. In our tests on six compounds, our DFT code and VASP differed by 0.01 eV per atom on average in the coupling's effect on the formation energy.", "The hull is built from a list of measured and predicted phases of these elements, in the same method. Most of those were relaxed by a learned potential and then loosely by DFT, which in a few left the potential's cell as it was.", "In our tests the cohesive energies of 22 transition metals missed by 0.4 eV per atom on average, and a compound carries its elements' errors in proportion.", "The states at the Fermi level are averaged over about 0.1 eV.", "A label such as Y1 counts that element's sites, in the structure's order.", "The formation energy is relative to hcp Y (ferromagnetic in r²SCAN, unlike the real metal; the moments lower that metal by about 40 meV per Y atom) and fcc Pt.", "Our list of phases has no other structure of this formula, so none was compared."], "caution": "Some of these results are doubtful; see the notes after them.", "structure": {"cell": {"a": 8.695, "c": 16.728}, "sites": [["Y", "3a", 0, 0, 0], ["Y", "6c", 0, 0, 0.1985], ["Y", "18f", 0.0085, 0.259, 0.5924], ["Pt", "18f", 0.0165, 0.6177, 0.5707]], "relaxed_in": "r²SCAN", "before_relaxation": {"source": "a guess, made by putting other elements into another crystal's structure, and relaxing or resizing it with learned potentials", "space_group": "R-3", "cell": {"a": 8.711, "c": 16.565}, "sites": [["Y", "3a", 0, 0, 0], ["Y", "6c", 0, 0, 0.2019], ["Y", "18f", 0.0093, 0.2538, 0.5907], ["Pt", "18f", 0.0169, 0.6162, 0.5711]]}}, "values": {"formation_energy_eV_per_atom": -1.13, "energy_above_hull_meV_per_atom": 11, "cohesive_energy_eV_per_atom": 5.87, "band_gap_eV": 0.0, "states_at_fermi_level_per_eV_per_atom": 1.13, "unenhanced_sommerfeld_coefficient_mJ_per_K2_per_mol_of_atoms": 2.66, "density_g_per_cm3": 8.96, "volume_Å3_per_atom": 24.34, "magnetic_order": "none", "formation_energy_with_spin_orbit_eV_per_atom": -1.119, "band_gap_with_spin_orbit_eV": 0.0, "states_at_fermi_level_with_spin_orbit_per_eV_per_atom": 0.97, "dimensions_of_bonding": 3, "is_polar": false, "nearest_neighbours_Å": {"Y–Pt": 2.87}, "neighbours": {"Y1": "6 Pt at 3.03 Å and 8 Y (2 at 3.32 and 6 at 3.47 Å)", "Y2": "6 Pt (3 at 2.88 and 3 at 3.09 Å) and 4 Y (1 at 3.32 and 3 at 3.49 Å)", "Y3": "5 Pt at 2.87 to 3.15 Å and 3 Y (1 at 3.47, 1 at 3.49 and 1 at 3.62 Å)", "Pt": "8 Y at 2.87 to 3.15 Å and 1 Pt at 3.04 Å"}, "lowest_mixture_of_other_formulas": [{"formula": "Y5Pt3", "space_group": "P4/ncc", "share_of_atoms": 0.8, "formation_energy_eV_per_atom": -1.088, "structure_is_from": "Alexandria"}, {"formula": "YPt", "space_group": "Pnma", "share_of_atoms": 0.2, "formation_energy_eV_per_atom": -1.351, "structure_is_from": "the Materials Project"}], "energy_above_that_mixture_meV_per_atom": 11}, "measured": ["Measured: band gap 0 eV (a metal, no gap)."], "notes_on_the_results": {"notes": ["The relaxed crystal is itself among the listed phases, one built by analogy with a form of Y₃Pd₂.", "No lower state came from starting with parallel or opposed spins.", "Spin–orbit coupling's change in the states at the Fermi level is so large that it may come from a sharp peak in the density of states, and is then unreliable."]}, "run_times": {"relaxation_and_ground_state": ["The learned potential PET-MAD, first guess at the structure, which DFT may not use (15 atoms): 6 s on 4 vCPUs (AMD EPYC).", "Our DFT code, r²SCAN single point, 2 runs (15 atoms): 17 s (80 k-points, light settings) and 51 s (3×3×3 k-mesh, spin-polarised) on 4 vCPUs (Intel Xeon).", "Our DFT code, r²SCAN single point, 19 runs (15 atoms): from 6 s to 45 s (both of those: 80 k-points, spin-polarised, light settings) on 16 vCPUs, summing to 5.5 min.", "Our DFT code, r²SCAN relaxation (15 atoms, 5×5×5 k-mesh, 6 steps): 16 s on 16 vCPUs (Intel Xeon).", "Our DFT code, r²SCAN single point with band energies (15 atoms, 162 k-points, bands at 112 k-points): 19 s on 16 vCPUs (Intel Xeon).", "Our DFT code, r²SCAN single point with density of states (15 atoms, 4×4×4 k-mesh, 8×8×8 k-mesh for the density of states): 20 s on 16 vCPUs (Intel Xeon).", "Our DFT code, r²SCAN+SOC single point with density of states (15 atoms, 4×4×4 k-mesh, 8×8×8 k-mesh for the density of states): 66 s on 16 vCPUs (Intel Xeon).", "Together these used 2.1 vCPU-hours."]}}